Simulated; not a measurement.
{"material": "amorphous SiO₂/largely crystalline HfO₂ with an oxide layer of 75% Ti and 25% Sr", "family": "dipole layers between amorphous silica and largely crystalline hafnia", "design": {"dopant": "Ti", "codopant": "Sr", "share": 25}, "added_cations_1e14_per_cm2": {"Sr": 1.81, "Ti": 5.44}, "method": "Learned potentials made this structure. NEP89 quenched the two films, and PET-MAD relaxed them, and then, with every mass set to 25 u, melted the middle of the stack at 5000 K, held it at 3200 K for 4.5 ps, cooled it to 1400 K in 9 ps and then to 100 K, and relaxed it. r²SCAN at 500 eV (PAW, Γ point, dipole correction) then relaxed it for up to 12 steps, towards 0.12 eV/Å. Atoms tagged 0 stayed where the potentials put them, and those tagged 2 moved as one body. The undoped stacks' and crystalline oxides' values were calculated beforehand in the DFT code, with the same PAW files. A threshold shift is the vacuum step of a blank, which is the same stack with a layer of HfO₂, less this stack's.", "check_against_measurements": "This method missed its check: for six elements, differences between mean shifts were 0.32 V off, where 0.25 was allowed and predicting no change gives 0.44. That supports a large change's direction, and not its size. The other quantities are unchecked. Measured with Sr alone, in other stacks: the most negative of five caps of unknown dose (Kirsch et al., Applied Physics Letters, 2008), whose shifts were 0.25 to 0.6 V in size (Sivasubramani et al., VLSI Symposium 2007). Measured with Ti alone, in other stacks: about +0.25 V for 1 nm of its oxide (Maeng et al., Applied Physics Letters 96, 082905, 2010).", "limits": "There is no silicon channel, gate metal or fixed charge, and the layer was put at the interface by hand. The potentials have no explicit long-range electrostatics. PET-MAD's energies favour large dipoles more than r²SCAN's do, so it probably exaggerates differences between layers. The slab's free faces can set its gap. The melt's height is fixed by an assumed volume for each oxide, which the added thickness mostly repeats.", "note": "This is one small glass. Its step scatters from glass to glass by 0.6 to 1.2 V, depending on the layer, so only the mean of many is a prediction. A state's shares are as the DFT code divides it among the atoms, and another division would give other shares.", "zero_of_the_shifts": "The blank only adds HfO₂ to HfO₂, which should shift nothing, yet its vacuum step lies 0.26 ± 0.05 V from that of the stack with no layer, for an unknown cause. So the zero of these shifts is unsure by about that much, and those from the blank were mostly more negative than the measured ones.", "threshold_shift_of_all_cells_V": {"mean": -0.443, "standard_error": 0.079, "cells": 128, "mean_from_the_stack_with_no_layer": -0.178}, "r2SCAN": {"vacuum_step_hafnia_less_silica_eV": -0.439, "slab_gap_eV": 2.847, "highest_filled_state_shares": {"O": 0.94, "Si": 0.0, "Hf": 0.06, "Sr": 0.0, "Ti": 0.0}, "lowest_empty_state_shares": {"O": 0.2, "Si": 0.0, "Hf": 0.05, "Sr": 0.0, "Ti": 0.75}, "threshold_shift_V": -1.56, "largest_force_left_eV_per_angstrom": 0.117, "dopants": {"Sr": {"effective_coordination_number": 5.84, "oxygen_bond_angstrom": 2.589, "share_of_its_oxygens_on_Si": 0.5, "share_of_its_oxygens_on_Hf": 0.67}, "Ti": {"effective_coordination_number": 4.43, "oxygen_bond_angstrom": 1.88, "share_of_its_oxygens_on_Si": 0.17, "share_of_its_oxygens_on_Hf": 0.75}}, "Si_O_Si_bridges": 44, "oxygens_on_one_Si": 8, "O_O_bonds": 0}, "HSE06_on_that_structure": {"vacuum_step_hafnia_less_silica_eV": -0.51, "slab_gap_eV": 4.118}, "structure_from_the_learned_potentials": {"cell_angstrom": [10.5, 10.5, 29.0], "elements": "O O O O Si O O Si O O O Si O O Si O O Si O O O O O O O O O O Si O Si O Si O O Si O Si O O O O Si O Si O O Si O O Si Si Si O O Si O O O O O Si Si O Si Si O Si Si Si O O O O O O O O O O O Hf Hf O Hf Hf O O O O O O O O O O O O O Hf O Hf O Hf O O O Hf O O O O Hf O O O O O Hf O Hf O Hf Hf Hf Hf Hf Hf Hf Hf O O O Hf Hf O O Hf O O O Hf O Hf O O O O Sr O Ti Ti O Ti O Ti O O O Sr O O O O Ti Ti", "tags": "1011110101001111001100110100100110001000100101010101011100000001010010011121111122212121112221212222221212111222111122121121111121221222222211121111111111111111111111", "positions_angstrom": [[0.912, 1.768, 10.226], [8.316, 8.392, 5.674], [5.307, 3.717, 11.768], [1.51, 1.184, 12.764], [1.398, 2.354, 11.664], [8.781, 5.16, 12.446], [6.318, 6.711, 5.495], [4.299, 2.462, 11.839], [1.421, 1.264, 5.749], [6.136, 9.56, 10.581], [6.534, 1.057, 6.174], [5.37, 5.598, 6.187], [3.689, 9.707, 10.371], [4.325, 5.353, 9.974], [7.485, 9.214, 11.358], [0.304, 3.431, 12.228], [9.181, 1.003, 5.815], [1.27, 0.757, 9.046], [4.028, 2.005, 13.387], [8.231, 2.531, 12.257], [0.269, 9.429, 5.95], [5.67, 9.144, 5.982], [7.788, 7.756, 12.074], [3.024, 7.463, 9.215], [2.613, 5.385, 7.79], [6.781, 5.675, 10.792], [7.86, 4.992, 8.351], [8.038, 2.604, 7.532], [5.301, 5.259, 11.278], [3.978, 0.631, 5.95], [2.709, 4.539, 6.406], [9.187, 6.306, 10.183], [2.504, 8.644, 10.228], [3.137, 3.019, 6.703], [5.168, 0.045, 8.247], [8.206, 8.943, 8.574], [1.312, 9.695, 9.716], [0.126, 0.5, 6.333], [1.202, 4.577, 5.814], [2.591, 0.856, 8.119], [2.836, 3.01, 11.35], [9.595, 8.329, 7.996], [6.825, 8.054, 6.256], [5.024, 6.216, 12.553], [2.78, 1.459, 6.618], [4.909, 1.399, 10.728], [8.992, 4.563, 6.012], [8.125, 6.283, 11.424], [10.44, 6.802, 6.021], [5.446, 2.477, 17.288], [10.389, 5.257, 6.494], [2.374, 7.711, 13.372], [3.793, 6.082, 8.631], [0.976, 8.045, 14.097], [9.267, 3.707, 10.207], [7.903, 1.316, 13.29], [3.939, 5.173, 5.518], [8.042, 10.459, 8.009], [7.034, 8.044, 7.885], [0.086, 0.824, 7.945], [4.993, 6.322, 7.588], [9.786, 8.22, 6.38], [7.77, 4.099, 7.002], [8.548, 9.122, 10.141], [9.235, 4.966, 9.221], [4.982, 10.493, 9.896], [6.305, 4.276, 6.343], [5.329, 0.082, 6.624], [9.248, 3.697, 11.833], [7.97, 1.132, 6.897], [10.423, 5.112, 8.129], [2.122, 8.06, 11.733], [4.497, 8.645, 17.601], [1.972, 10.176, 20.153], [5.746, 6.942, 23.451], [9.895, 6.879, 19.893], [4.803, 3.541, 19.796], [8.698, 3.023, 16.21], [4.94, 10.402, 19.864], [1.887, 3.416, 19.289], [8.508, 1.691, 21.688], [1.788, 8.688, 23.077], [4.375, 10.439, 21.978], [9.797, 8.207, 17.739], [9.622, 3.441, 21.978], [8.543, 6.637, 18.345], [5.787, 5.186, 21.495], [9.891, 5.151, 17.745], [7.544, 1.729, 18.888], [4.479, 6.943, 15.727], [8.188, 6.937, 23.503], [2.936, 10.439, 23.501], [3.259, 5.189, 21.689], [3.188, 2.871, 15.939], [0.495, 6.941, 23.449], [3.378, 1.589, 18.551], [5.746, 3.438, 23.452], [0.538, 8.687, 21.492], [2.936, 3.438, 23.505], [1.788, 5.188, 23.077], [8.187, 10.438, 23.501], [7.04, 8.688, 23.078], [2.152, 5.119, 17.463], [1.788, 1.687, 23.077], [1.892, 7.008, 19.229], [0.536, 5.189, 21.491], [9.71, 10.25, 19.822], [2.302, 1.467, 14.683], [6.238, 9.256, 15.329], [3.259, 1.69, 21.688], [8.51, 8.688, 21.688], [8.508, 5.19, 21.687], [0.743, 8.704, 19.404], [8.915, 0.051, 16.622], [4.684, 5.248, 17.95], [7.268, 9.513, 18.283], [8.187, 3.44, 23.504], [5.786, 1.681, 21.495], [3.35, 6.876, 17.734], [0.536, 1.68, 21.493], [3.442, 3.551, 17.858], [9.228, 1.104, 14.159], [7.039, 1.687, 23.079], [5.699, 8.645, 19.284], [0.484, 8.933, 16.175], [0.807, 5.138, 19.317], [1.477, 1.239, 19.197], [8.748, 3.358, 18.226], [4.373, 3.44, 21.981], [5.437, 1.704, 19.204], [2.936, 6.938, 23.502], [5.787, 8.687, 21.494], [0.948, 0.147, 15.235], [9.625, 10.44, 21.976], [7.039, 5.189, 23.079], [3.259, 8.689, 21.688], [0.496, 3.441, 23.447], [4.374, 6.941, 21.978], [5.746, 10.44, 23.45], [0.495, 10.439, 23.449], [9.205, 8.584, 15.063], [5.153, 2.332, 15.296], [9.798, 3.708, 19.878], [9.625, 6.94, 21.976], [7.521, 7.176, 16.739], [5.111, 4.282, 14.776], [3.96, 0.385, 15.494], [6.625, 1.586, 14.176], [0.79, 5.278, 15.448], [2.636, 6.103, 13.771], [4.452, 5.86, 14.286], [9.856, 1.722, 15.852], [10.148, 1.769, 17.975], [4.497, 9.048, 15.586], [3.598, 8.624, 13.94], [5.778, 5.401, 19.465], [1.114, 10.045, 17.852], [6.96, 7.003, 19.563], [4.51, 6.955, 19.76], [10.376, 9.766, 12.934], [7.323, 4.752, 18.644], [0.755, 2.744, 15.244], [7.868, 10.39, 12.4], [1.946, 7.656, 16.524], [7.85, 8.855, 16.194], [8.658, 0.278, 18.439]]}, "structure_after_r2SCAN": {"cell_angstrom": [10.5, 10.5, 29.0], "elements": "O O O O Si O O Si O O O Si O O Si O O Si O O O O O O O O O O Si O Si O Si O O Si O Si O O O O Si O Si O O Si O O Si Si Si O O Si O O O O O Si Si O Si Si O Si Si Si O O O O O O O O O O O Hf Hf O Hf Hf O O O O O O O O O O O O O Hf O Hf O Hf O O O Hf O O O O Hf O O O O O Hf O Hf O Hf Hf Hf Hf Hf Hf Hf Hf O O O Hf Hf O O Hf O O O Hf O Hf O O O O Sr O Ti Ti O Ti O Ti O O O Sr O O O O Ti Ti", "tags": "1011110101001111001100110100100110001000100101010101011100000001010010011121111122212121112221212222221212111222111122121121111121221222222211121111111111111111111111", "positions_angstrom": [[0.904, 1.815, 10.165], [8.316, 8.392, 5.674], [5.347, 3.679, 11.678], [1.609, 1.081, 12.588], [1.444, 2.33, 11.604], [8.795, 5.079, 12.424], [6.318, 6.711, 5.495], [4.354, 2.416, 11.722], [1.421, 1.264, 5.749], [6.104, 9.438, 10.54], [6.534, 1.057, 6.174], [5.37, 5.598, 6.187], [3.664, 9.729, 10.344], [4.33, 5.344, 9.949], [7.455, 9.107, 11.327], [0.351, 3.392, 12.211], [9.181, 1.003, 5.815], [1.27, 0.757, 9.046], [4.146, 1.849, 13.222], [8.277, 2.452, 12.154], [0.269, 9.429, 5.95], [5.67, 9.144, 5.982], [7.747, 7.66, 12.044], [3.06, 7.496, 9.128], [2.613, 5.385, 7.79], [6.856, 5.57, 10.694], [7.86, 4.992, 8.351], [8.038, 2.604, 7.532], [5.369, 5.212, 11.189], [3.978, 0.631, 5.95], [2.709, 4.539, 6.406], [9.231, 6.288, 10.197], [2.514, 8.638, 10.158], [3.137, 3.019, 6.703], [5.168, 0.045, 8.247], [8.206, 8.943, 8.574], [1.298, 9.697, 9.71], [0.126, 0.5, 6.333], [1.202, 4.577, 5.814], [2.591, 0.856, 8.119], [2.883, 2.99, 11.286], [9.595, 8.329, 7.996], [6.825, 8.054, 6.256], [5.146, 6.218, 12.425], [2.78, 1.459, 6.618], [4.986, 1.379, 10.62], [8.992, 4.563, 6.012], [8.145, 6.206, 11.412], [10.44, 6.802, 6.021], [5.58, 2.286, 17.056], [10.389, 5.257, 6.494], [2.436, 7.511, 13.205], [3.793, 6.082, 8.631], [1.012, 7.783, 13.892], [9.309, 3.687, 10.169], [8.031, 1.196, 13.159], [3.939, 5.173, 5.518], [8.042, 10.459, 8.009], [7.034, 8.044, 7.885], [0.086, 0.824, 7.945], [4.993, 6.322, 7.588], [9.786, 8.22, 6.38], [7.77, 4.099, 7.002], [8.542, 9.051, 10.134], [9.235, 4.966, 9.221], [5.001, 10.442, 9.875], [6.305, 4.276, 6.343], [5.329, 0.082, 6.624], [9.291, 3.635, 11.79], [7.97, 1.132, 6.897], [10.423, 5.112, 8.129], [2.138, 7.953, 11.597], [4.582, 8.431, 17.334], [2.096, 9.897, 19.832], [5.874, 6.668, 23.12], [9.994, 6.605, 19.551], [4.91, 3.285, 19.491], [8.832, 2.781, 15.906], [5.07, 10.134, 19.548], [1.979, 3.153, 18.997], [8.636, 1.416, 21.358], [1.916, 8.413, 22.747], [4.503, 10.164, 21.648], [9.89, 7.938, 17.402], [9.75, 3.166, 21.647], [8.651, 6.363, 17.994], [5.915, 4.911, 21.164], [10.005, 4.882, 17.418], [7.657, 1.451, 18.563], [4.555, 6.75, 15.52], [8.316, 6.662, 23.173], [3.064, 10.164, 23.171], [3.387, 4.914, 21.359], [3.325, 2.686, 15.704], [0.623, 6.666, 23.119], [3.499, 1.323, 18.265], [5.874, 3.164, 23.122], [0.666, 8.412, 21.162], [3.064, 3.164, 23.175], [1.916, 4.914, 22.747], [8.315, 10.163, 23.171], [7.168, 8.413, 22.748], [2.269, 4.88, 17.2], [1.916, 1.412, 22.747], [2.006, 6.746, 18.97], [0.664, 4.914, 21.161], [9.816, 9.966, 19.501], [2.449, 1.24, 14.496], [6.32, 9.018, 15.028], [3.387, 1.415, 21.358], [8.638, 8.413, 21.358], [8.636, 4.915, 21.357], [0.853, 8.44, 19.081], [9.035, -0.204, 16.307], [4.802, 5.003, 17.646], [7.376, 9.232, 17.942], [8.315, 3.165, 23.174], [5.914, 1.406, 21.165], [3.448, 6.626, 17.479], [0.664, 1.405, 21.163], [3.555, 3.306, 17.628], [9.425, 0.948, 13.888], [7.167, 1.412, 22.749], [5.822, 8.388, 18.981], [0.571, 8.686, 15.873], [0.904, 4.882, 19.008], [1.595, 0.966, 18.901], [8.844, 3.093, 17.917], [4.501, 3.165, 21.651], [5.562, 1.441, 18.923], [3.064, 6.664, 23.172], [5.915, 8.412, 21.164], [1.082, -0.101, 14.954], [9.753, 10.165, 21.646], [7.167, 4.914, 22.749], [3.387, 8.414, 21.358], [0.624, 3.166, 23.117], [4.502, 6.666, 21.648], [5.874, 10.165, 23.12], [0.623, 10.164, 23.119], [9.268, 8.419, 14.702], [5.284, 2.187, 15.098], [9.895, 3.449, 19.554], [9.753, 6.665, 21.646], [7.652, 6.901, 16.367], [5.278, 4.132, 14.565], [4.115, 0.195, 15.302], [6.786, 1.413, 14.089], [0.9, 5.028, 15.192], [2.743, 5.905, 13.528], [4.562, 5.687, 14.102], [10.017, 1.482, 15.618], [10.252, 1.51, 17.686], [4.59, 8.872, 15.384], [3.618, 8.462, 13.77], [5.901, 5.137, 19.15], [1.202, 9.802, 17.546], [7.072, 6.733, 19.205], [4.633, 6.701, 19.441], [10.486, 9.579, 12.671], [7.436, 4.486, 18.322], [0.923, 2.508, 15.067], [7.896, 10.296, 12.294], [2.021, 7.406, 16.288], [7.941, 8.602, 15.863], [8.769, -0.001, 18.116]]}, "run_times": ["melt and quench of 2 cells with the learned potential PET-MAD, 64 runs (166 atoms): 2,059 to 6,243 s each on 4 vCPUs (AMD EPYC, Intel Xeon).", "r²SCAN relaxation, 128 runs (166 atoms): 95 to 902 s each on 16 vCPUs (AMD EPYC, Intel Xeon).", "HSE06 single point, 4 runs (166 atoms): 474 to 616 s each on 16 vCPUs (AMD EPYC)."]}